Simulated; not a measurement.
{"formula": "Ba2Au3Sn6", "space_group": "P-62m", "property": "Mössbauer parameters", "of": {"nucleus": "119Sn"}, "method": {"name": "r²SCAN", "program": "dft", "known_error": "In our tests its isomer shifts missed 27 measured ones by 0.12 mm/s on average, and its splittings were typically a quarter off, and too large for tin(II)."}, "notes": ["The parameters are for atoms at rest. Velocities are for the γ ray of 23.87 keV. The splitting has the sign of eQVzz, for the excited level's tabulated quadrupole moment Q of −132 mb (Stone, IAEA, INDC(NDS)-0833, 2021). A site's number counts its element's sites in the structure's order.", "The isomer shift is against CaSnO₃ or SnO₂, from the density at the nucleus by a straight line that is fitted to the measured shifts of 27 sites. How well it ranks similar crystals hasn't been tested.", "Spin–orbit coupling is left out, which can move the gradients at and beside Au and Sn. In our tests it moved some heavy elements' by next to nothing, and Bi's in Bi₂Se₃ by over half.", "The remaining notes are on the crystal's structure and ground state.", "r²SCAN puts grey tin, the reference for Sn, about 0.1 eV per atom too far below white tin, the metal (against the real difference in Mehl et al., arXiv:2010.07168). So a metal's formation energy can be about 0.1 eV too high for each Sn atom, as our fit to measured intermetallics also finds, with a wide scatter. That changes its energy above the hull only where elemental Sn is a competing phase."], "structure": {"cell": {"a": 8.55, "c": 4.87}, "sites": [["Ba", "2c", "1/3", "2/3", 0], ["Au", "3g", 0.3537, 0, 0.5], ["Sn", "3f", 0.2022, 0, 0], ["Sn", "3g", 0.6748, 0, 0.5]], "relaxed_in": "r²SCAN", "starting_structure": "a calculated one from the Alexandria database"}, "values": {"sites": {"Sn1": {"isomer_shift_mm_per_s": 2.36, "quadrupole_splitting_mm_per_s": -0.3, "Vzz_1e21_V_per_m2": 3.55, "asymmetry": 0.35, "Vzz_axis": "at right angles to c"}, "Sn2": {"isomer_shift_mm_per_s": 2.28, "quadrupole_splitting_mm_per_s": -0.58, "Vzz_1e21_V_per_m2": 6.99, "asymmetry": 0.13, "Vzz_axis": "along c"}}, "mean_isomer_shift_mm_per_s": 2.32}, "ground_state": {"method": "r²SCAN", "program": "dft", "energy_above_hull_meV_per_atom": 74, "magnetic_order": "none"}, "notes_on_the_results": {"notes": ["At Sn2, a coarser mesh of k-points changes the quadrupole splitting by 0.03 mm/s.", "By Löwdin's projections, Sn1's valence shell holds 1.52 s and 2.55 p electrons, of which the p orbital along the axis of Vzz holds 0.82 electrons, and the two across it 0.87 each on average; Sn2's valence shell holds 1.58 s and 2.75 p electrons, of which the p orbital along the axis of Vzz holds 0.82 electrons, and the two across it 0.96 each on average. These counts move charge from anions to cations, so they compare only between sites with like neighbours, and to about 0.03 electron. In our tests an imbalance of under 0.2 electron followed the gradient poorly. In a few test crystals an s electron was worth about +3.6 mm/s of shift, and a p electron −0.4."]}, "run_times": {"this_property": ["r²SCAN single point with electric field gradients (11 atoms, 832 k-points): 16 s on 16 vCPUs (AMD EPYC).", "r²SCAN single point with electric field gradients (11 atoms, 360 k-points): 36 s on 4 vCPUs (Intel Xeon).", "r²SCAN single point (11 atoms, 360 k-points): 53 s on 4 vCPUs (Intel Xeon).", "Together these used 10 vCPU-minutes."]}}